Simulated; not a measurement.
{"what": "The passage of one Zr atom through monolayer 1T-TiS₂ with one S vacancy in the upper face.", "series": ["Metals through monolayer 1T-TiS₂ with one S vacancy in the upper face (the metal changes)", "Zr through openings in monolayer 1T-TiS₂ (the opening changes)", "Zr through sheets with one chalcogen vacancy in the upper face (the sheet changes)"], "method": "Plane-wave PAW DFT in our DFT code, with a smooth cutoff about 360 eV, Gaussian smearing of 0.05 eV, a dipole correction and a search for lower electronic states at each minimum and top. Structures, and every value that names no other method, are from r²SCAN+rVV10 on a shifted 2×2 k-mesh, at its own lattice constant. The values of HSE06+rVV10, rev-vdW-DF2, RPBE are single points at those structures, and not their own minima or saddles. HSE06's rVV10 has our DFT code's own fitted damping. RPBE has no dispersion. Each value under energies includes the change that r²SCAN+rVV10 gave on a shifted 4×4 k-mesh. The periodic cell is neutral, with one guest, and the sheet free-standing, with no substrate, metal film or field. Energies are static, with no zero-point or thermal terms, and with collinear spin and no spin–orbit coupling.", "search": "The learned potential PET-MAD-S 1.6 proposed the structures: it dropped the atom on up to ten spots of each face (or of one, where they're alike) and put it at 16 random places in the sheet, all within 2.6 Å of the defect's middle, and relaxed 7 ways through, of which 3 had their minima relaxed in DFT. The minima and tops given here were then relaxed in r²SCAN+rVV10, with every atom free and the cell fixed, the tops by a climbing elastic band. The atom was also dropped into the widest channel, and straight over the potential's best landing, in r²SCAN+rVV10 itself. The path is the lowest over all those hops, which may be joined through copies by symmetry. Hops that looked far lower than the highest weren't climbed. No path was tried on which the atom stays behind in place of one of the sheet's, so a lower route may exist. The landings and the path were chosen on the coarser k-mesh. In choosing the deepest minimum, one more within 0.15 eV of the lowest was also compared on the finer one.", "lab_check": "The barriers are unchecked, as we found no measured one for a metal's passage through a known opening. Against related measurements, mostly on supported sheets or bulk crystals, r²SCAN+rVV10 missed two of our marks. Taking a top under the free atom's energy plus 0.3 eV as passable, it gave 4 of 5 reported outcomes (3 of them inferred with DFT's help), but not the only one that was blocked, Au at bilayer silica. For K on graphene it gave a binding 46% (0.46 eV) stronger, and a height just over 7% lower, than those on graphite, against marks of 25% and 7%. It met our marks on 6 bond lengths in graphene's holes (1.2% off on average; 4 are EXAFS fits of N-doped carbon powders) and on adatoms' sites and magnetism (5 of 6 right, but not Co's site).", "known_errors": "The search can miss a lower path or minimum. A second one, with other random starts and twice the effort, moved 5 of 58 random cases' barriers by over 0.1 eV: one down by 0.4 eV (53%), and four up by 8 to 14%. Another learned potential led DFT to a barrier over 0.1 eV lower in 2 of 27 (by 4 to 5%), and to such a deeper minimum in 1 of 28 (by 7% of its binding). Cells about twice as large moved 10 barriers by 0.05 eV on average (1.5% of their mean, but 45% of the smallest), and their binding energies by up to 7%, though the cases that depend most on the k-mesh weren't among them. In 4 cases VASP, on the same structures, differed by up to 0.02 eV in the barrier (at most 8%) and up to 0.13 eV in the binding energy (29% of that one).", "definitions": "A minimum counts if the guest has pulled none of the sheet's atoms from its place and lies within 3.4 Å of the defect's axis, or else only where no other was found. A landing is the lowest such one that an atom dropped from that side relaxed into, which can lie within the sheet, or at which the proposed paths stopped at over 1.9 Å from the middle on that side, if the way from there has the same top. A barrier is the path's top over that landing, so it leaves out the energy to get away again afterwards. The binding energy is the free atom's and the empty sheet's, less that of the deepest minimum that counts, which needn't lie on the path. A height is over the sheet's middle plane, as that lies about the atom. The solid metal is hcp Zr.", "doubts": ["Some of these results are doubtful; see the notes after them."], "empty_sheet": {"cell": "Ti16S31", "unstrained_lattice_constant_A": 3.411, "faces_are_alike": false, "widest_straight_channel_radius_to_the_nuclei_A": 1.9, "cell_moment_muB": {"r²SCAN+rVV10": 1.98, "HSE06+rVV10": 2.0, "rev-vdW-DF2": 1.12, "RPBE": 1.4}, "work_function_of_the_upper_face_eV": 5.68, "about": "This is the lowest form that was found from starts near the plain cut. One whose atoms have hopped to other sites could be lower.", "largest_move_as_the_opening_relaxed_A": 0.4}, "free_atom_moment_muB": {"r²SCAN+rVV10": 4.0, "HSE06+rVV10": 4.0, "rev-vdW-DF2": 2.0, "RPBE": 2.0}, "outcome": "A trap lies on the path, out of which the atom has to climb about 1.3 eV in r²SCAN+rVV10, more than the barrier from above. On the way from below the atom meets a trap, out of which it has to climb about 1.3 eV in r²SCAN+rVV10, more than the barrier from that side. In r²SCAN+rVV10 the cell's moment is 4 μB at the upper landing and 2 at the top, so the barrier assumes that the spin changes freely on the way.", "energies": {"barrier_from_above_eV": {"r²SCAN+rVV10": 0.98, "HSE06+rVV10": 0.98, "rev-vdW-DF2": 0.68, "RPBE": 0.8}, "barrier_from_below_eV": {"r²SCAN+rVV10": 0.93, "HSE06+rVV10": 0.81, "rev-vdW-DF2": 0.73, "RPBE": 0.82}, "binding_energy_eV": {"r²SCAN+rVV10": 6.17, "HSE06+rVV10": 6.32, "rev-vdW-DF2": 6.62, "RPBE": 5.9}, "top_over_the_free_atom_eV": {"r²SCAN+rVV10": -4.87, "HSE06+rVV10": -5.09, "rev-vdW-DF2": -5.54, "RPBE": -4.73}, "top_over_the_deepest_minimum_eV": {"r²SCAN+rVV10": 1.3, "HSE06+rVV10": 1.23, "rev-vdW-DF2": 1.07, "RPBE": 1.17}, "deepest_minimum_over_the_solid_metal_eV": {"r²SCAN+rVV10": -0.21}, "top_over_the_solid_metal_eV": {"r²SCAN+rVV10": 1.09}, "deepest_minimum_over_an_adatom_on_the_perfect_sheet_eV": {"r²SCAN+rVV10": 0.21, "HSE06+rVV10": -0.15, "rev-vdW-DF2": 0.28, "RPBE": 0.27}, "top_over_an_adatom_on_the_perfect_sheet_eV": {"r²SCAN+rVV10": 1.51, "HSE06+rVV10": 1.08, "rev-vdW-DF2": 1.36, "RPBE": 1.43}}, "agreement": {"barrier_from_above": "The 4 functionals span 0.30 eV (31% of r²SCAN+rVV10's value), and agree on the sign.", "binding_energy": "The 4 functionals span 0.72 eV (12% of r²SCAN+rVV10's value), and agree on the sign.", "top_over_the_free_atom": "The 4 functionals span 0.81 eV (17% of r²SCAN+rVV10's value), and agree on the sign."}, "landing_from_above": {"height_A": 2.34, "nearest_neighbours_A": {"S": [2.36, 2.41, 2.65, 2.65], "Ti": [2.9, 3.18]}, "guest_hirshfeld_moment_muB": 0.04, "guest_bader_charge_e": 1.68, "sheet_bonds_opened": ["S–Ti from 2.46 to 5.20 Å", "S–Ti from 2.43 to 3.85 Å"], "sheet_bonds_made": ["S–Ti from 4.34 to 2.59 Å"], "largest_move_of_a_sheet_atom_A": 2.58, "cell_moment_muB": {"r²SCAN+rVV10": 4.0, "HSE06+rVV10": 4.0, "rev-vdW-DF2": 3.17, "RPBE": 3.66}, "work_function_of_the_upper_face_eV": 4.86}, "landing_from_below": {"height_A": -2.48, "nearest_neighbours_A": {"S": [2.34, 2.35, 2.35], "Ti": [3.37, 3.37, 3.37]}, "guest_hirshfeld_moment_muB": 0.67, "guest_bader_charge_e": 1.67, "largest_move_of_a_sheet_atom_A": 0.25, "cell_moment_muB": {"r²SCAN+rVV10": 0.61, "HSE06+rVV10": 0.0, "rev-vdW-DF2": 0.92, "RPBE": 0.95}, "about_the_moments": "On the finer k-mesh r²SCAN+rVV10 gives the cell 0.14 μB, so these moments, and the splitting of any levels, come partly from the coarser one.", "work_function_of_the_upper_face_eV": 5.57}, "deepest_minimum": {"height_A": 1.49, "nearest_neighbours_A": {"S": [2.31, 2.46, 2.6, 2.63], "Ti": [3.02, 3.1, 3.27]}, "guest_hirshfeld_moment_muB": 0.14, "guest_bader_charge_e": 1.78, "sheet_bonds_opened": ["S–Ti from 2.38 to 4.00 Å"], "largest_move_of_a_sheet_atom_A": 0.93, "cell_moment_muB": {"r²SCAN+rVV10": 3.99, "HSE06+rVV10": 2.0, "rev-vdW-DF2": 2.56, "RPBE": 3.32}, "about_the_moments": "On so coarse a k-mesh a hybrid can give a sheet with little or no gap a false moment.", "work_function_of_the_upper_face_eV": 5.12}, "top_of_the_path": {"height_A": -0.51, "nearest_neighbours_A": {"S": [2.31, 2.47, 2.61, 2.66, 2.66], "Ti": [2.94, 2.98, 3.03]}, "guest_hirshfeld_moment_muB": 0.01, "guest_bader_charge_e": 1.86, "sheet_bonds_opened": ["S–Ti from 2.40 to 3.88 Å", "S–Ti from 2.41 to 4.68 Å"], "sheet_bonds_made": ["S–Ti from 3.98 to 2.57 Å"], "largest_move_of_a_sheet_atom_A": 1.46, "cell_moment_muB": {"r²SCAN+rVV10": 2.0, "HSE06+rVV10": 2.0, "rev-vdW-DF2": 1.89, "RPBE": 1.98}, "work_function_of_the_upper_face_eV": 5.51, "energy_of_bending_the_sheet_alone_eV": 5.83}, "lower_minimum_with_an_atom_of_the_sheet_out_of_its_place": {"under_the_deepest_that_counts_eV": 0.19, "height_A": 1.54, "from_the_axis_A": 1.45, "nearest_neighbours_A": {"S": [2.4, 2.41, 2.41, 2.57], "Ti": [2.94, 2.99, 3.21]}, "sheet_bonds_opened": ["S–Ti from 2.47 to 4.99 Å", "S–Ti from 2.42 to 3.93 Å"], "sheet_bonds_made": ["S–Ti from 4.35 to 2.68 Å"]}, "path": {"about": "From above to below, in r²SCAN+rVV10, without the finer mesh. Energies count from the landing from above, and the images' include the smearing's entropy.", "steps": [{"minimum_eV": 0.0, "height_A": 2.34, "nearest_neighbours_A": {"S": [2.36, 2.41, 2.65, 2.65], "Ti": [2.9, 3.18]}}, {"hop": "climbed", "top_eV": 0.56, "images_height_A": [2.34, 2.5, 2.27, 1.96, 1.49], "images_eV": [0.01, -0.03, 0.42, 0.56, -0.32], "images_cell_moment_muB": [4.0, 4.0, 1.1, 1.1, 4.0]}, {"minimum_eV": -0.32, "height_A": 1.49, "nearest_neighbours_A": {"S": [2.31, 2.46, 2.6, 2.63], "Ti": [3.02, 3.1, 3.27]}}, {"hop": "climbed", "top_eV": 0.98, "images_height_A": [1.49, 1.19, 0.72, 0.66, -0.06, -0.51, -0.53, -0.97, -0.75], "images_eV": [-0.32, 0.61, 0.62, 0.85, 0.95, 0.98, 0.9, 0.52, 0.33], "images_cell_moment_muB": [4.0, 4.0, 4.0, 4.0, 2.0, 2.0, 4.0, 4.0, 4.0]}, {"minimum_eV": 0.33, "height_A": -0.75, "nearest_neighbours_A": {"S": [2.43, 2.44, 2.45, 2.65, 2.65], "Ti": [2.88, 3.13, 3.23, 3.53]}}, {"hop": "climbed", "top_eV": 0.42, "images_height_A": [-0.75, -0.82, -0.92, -1.08, -1.24, -1.43, -1.54, -1.6, -1.63], "images_eV": [0.33, 0.34, 0.37, 0.42, 0.31, 0.0, -0.19, -0.28, -0.3], "images_cell_moment_muB": [4.0, 4.0, 4.0, 4.0, 4.0, 4.0, 4.0, 4.0, 4.0]}, {"minimum_eV": -0.3, "height_A": -1.63, "nearest_neighbours_A": {"S": [2.31, 2.46, 2.6, 2.63], "Ti": [3.01, 3.12, 3.26]}}, {"hop": "climbed", "top_eV": 0.91, "images_height_A": [-1.63, -1.7, -1.98, -2.34, -2.27, -2.34, -2.49], "images_eV": [-0.3, -0.05, 0.64, 0.91, 0.75, 0.45, 0.09], "images_cell_moment_muB": [4.0, 4.0, 4.0, 4.0, 4.0, 1.0, 0.8]}, {"minimum_eV": 0.05, "height_A": -2.48, "nearest_neighbours_A": {"S": [2.34, 2.35, 2.35], "Ti": [3.37, 3.37, 3.37]}}], "crosses_this_far_from_the_axis_A": 1.1, "higher_paths_tops_eV": [1.17]}, "structures": {"about": "Cartesian positions in Å, from r²SCAN+rVV10, of the guest and of 24 of the sheet's atoms about its way.", "cell": [[13.645, 0.0, 0.0], [-6.822, 11.817, 0.0], [0.0, 0.0, 17.0]], "empty": ["Ti -1.99 1.11 -0.25", "S -1.68 -0.97 -1.39", "S -1.72 2.87 1.35", "S -3.55 2.06 -1.51", "Ti 1.76 -4.97 0.07", "Ti -0.02 -2.27 -0.25", "S 1.62 -2.92 1.35", "S 0.01 -4.10 -1.51", "Ti 2.00 1.15 -0.21", "S 3.35 0.04 1.37", "S 1.65 -0.95 -1.35", "Ti 0.01 3.92 -0.02", "S 1.71 2.89 1.37", "S 0.00 1.90 -1.35", "Ti 3.41 -1.94 -0.01", "S 5.09 -2.95 1.43", "S 3.41 -3.95 -1.38", "Ti 5.22 0.99 0.05", "S 5.14 -0.98 -1.38", "Ti 3.46 4.02 0.05", "S 3.56 2.05 -1.51", "S -3.34 0.03 1.36", "Ti -3.42 -1.97 0.00", "S -1.64 -2.91 1.36"], "landing_from_above": ["Zr 1.48 -0.03 2.25", "Ti -1.95 0.97 -0.04", "S -1.75 -1.09 -1.32", "S -1.77 2.81 1.50", "S -3.47 2.01 -1.42", "Ti 1.67 -5.07 0.12", "Ti 0.20 -1.76 -0.09", "S 1.73 -2.59 1.59", "S -0.07 -3.88 -1.07", "Ti 1.90 1.01 -0.42", "S 3.65 0.00 1.20", "S 1.78 -1.04 -1.58", "Ti -0.09 3.87 0.12", "S 1.65 2.51 1.50", "S -0.09 1.86 -1.32", "Ti 3.54 -2.06 -0.11", "S 5.12 -2.99 1.42", "S 3.37 -4.07 -1.32", "Ti 5.22 0.97 -0.27", "S 5.12 -1.06 -1.59", "Ti 3.41 3.82 0.06", "S 3.54 2.04 -1.64", "S -3.63 -0.10 1.31", "Ti -3.76 -1.87 -0.27", "S -0.77 -0.50 1.74"], "landing_from_below": ["Zr 0.00 0.00 -2.56", "Ti -2.05 1.19 -0.17", "S -1.78 -1.02 -1.44", "S -1.70 2.89 1.35", "S -3.57 2.06 -1.53", "Ti 1.77 -5.02 0.04", "Ti 0.00 -2.37 -0.16", "S 1.66 -2.91 1.34", "S 0.00 -4.12 -1.52", "Ti 2.06 1.18 -0.16", "S 3.35 0.01 1.34", "S 1.79 -1.03 -1.44", "Ti -0.03 4.13 0.05", "S 1.68 2.89 1.34", "S -0.01 2.06 -1.44", "Ti 3.60 -2.08 0.05", "S 5.15 -2.97 1.50", "S 3.44 -3.97 -1.40", "Ti 5.23 0.97 0.04", "S 5.16 -1.00 -1.40", "Ti 3.46 4.04 0.05", "S 3.56 2.06 -1.52", "S -3.35 0.03 1.35", "Ti -3.59 -2.04 0.05", "S -1.66 -2.90 1.34"], "deepest_minimum": ["Zr 0.87 -1.34 1.47", "Ti -2.02 1.19 -0.44", "S -2.02 -0.77 -1.87", "S -1.65 2.83 1.25", "S -3.66 2.11 -1.58", "Ti 1.82 -5.11 0.06", "Ti -0.59 -2.30 -0.99", "S 2.05 -3.29 1.86", "S 0.11 -4.33 -1.64", "Ti 1.87 1.27 -0.21", "S 3.12 0.02 1.55", "S 1.44 -1.10 -0.91", "Ti 0.02 4.00 -0.10", "S 1.67 2.94 1.37", "S 0.03 1.94 -1.49", "Ti 3.61 -2.11 0.22", "S 5.24 -3.03 1.58", "S 3.41 -3.90 -1.27", "Ti 5.10 0.98 0.21", "S 5.06 -0.97 -1.23", "Ti 3.47 4.05 0.09", "S 3.57 2.04 -1.42", "S -3.28 0.08 1.24", "Ti -3.60 -1.84 -0.13", "S -1.38 -2.61 1.16"], "top_of_the_path": ["Zr 1.31 -0.38 -0.72", "Ti -1.93 1.22 0.25", "S -1.29 -0.74 -1.17", "S -1.83 3.04 1.74", "S -3.37 1.99 -1.26", "Ti 1.64 -5.12 -0.28", "Ti -0.48 -2.73 -0.37", "S 1.55 -2.66 0.62", "S -0.17 -4.40 -1.81", "Ti 2.56 1.88 0.86", "S 3.29 -0.30 0.98", "S 2.33 -1.25 -2.60", "Ti 0.01 4.11 0.54", "S 1.74 3.61 2.11", "S 0.36 1.87 -0.34", "Ti 3.66 -2.15 -0.76", "S 5.01 -2.89 1.12", "S 3.45 -4.27 -1.73", "Ti 5.16 0.92 -0.22", "S 5.42 -0.93 -1.75", "Ti 3.36 4.24 0.07", "S 3.33 2.07 -1.33", "S -3.38 -0.01 1.56", "Ti -3.57 -2.01 0.18", "S -1.76 -3.09 1.42"]}, "notes_on_the_results": {"doubts": ["At the landing from above the guest has pulled one of the sheet's atoms from its place, so the opening has changed."]}, "run_times": ["relaxation with r²SCAN+rVV10 in our DFT code (3 atoms): 6 s on 8 vCPUs (AMD EPYC).", "starting structures, relaxed by the learned potential PET-MAD-S 1.6 (47 atoms): 35 s on 4 vCPUs (AMD EPYC).", "r²SCAN+rVV10 relaxations in our DFT code, with searches for lower electronic states, 43 runs (47 to 48 atoms): 149 to 2,021 s each on 16 vCPUs (AMD EPYC, AMD EPYC 9755, Intel Xeon).", "a search for resting places and paths, by the learned potential PET-MAD-S 1.6 (48 atoms): 1,705 s on 8 vCPUs (AMD EPYC).", "r²SCAN+rVV10 climbing elastic band in our DFT code, with a search for lower electronic states at its top, 21 runs (48 atoms): 565 to 7,653 s each on 16 vCPUs (AMD EPYC, Intel Xeon).", "single points in our DFT code, with searches for lower electronic states, by r²SCAN+rVV10, rev-vdW-DF2, RPBE, 7 runs (1 to 48 atoms): 46 to 1,375 s each on 16 vCPUs (AMD EPYC 9755, Intel Xeon, Intel Xeon 6975P-C).", "HSE06+rVV10 single point in our DFT code, started from r²SCAN+rVV10's, with searches for lower electronic states, 5 runs (1 to 48 atoms): 24 to 74 s each on one H100.", "single points in our DFT code, with searches for lower electronic states, by r²SCAN+rVV10 (47 atoms): 464 s on 16 vCPUs (Intel Xeon).", "r²SCAN+rVV10 single points of the free atom in our DFT code, from 2 starts of its spin, with searches for lower electronic states (1 atoms): 91 s on 8 vCPUs (AMD EPYC).", "rev-vdW-DF2 single points of the free atom in our DFT code, from 2 starts of its spin, with searches for lower electronic states (1 atoms): 201 s on 8 vCPUs (Intel Xeon).", "RPBE single points of the free atom in our DFT code, from 2 starts of its spin, with searches for lower electronic states (1 atoms): 61 s on 8 vCPUs (AMD EPYC).", "HSE06+rVV10 single points of the free atom in our DFT code, from 2 starts of its spin, with searches for lower electronic states (1 atoms): 559 s on 8 vCPUs (Intel Xeon).", "HSE06+rVV10 single point in our DFT code, started from r²SCAN+rVV10's, with searches for lower electronic states (47 atoms): 37 s on one H200.", "r²SCAN+rVV10 relaxation of the solid metal in our DFT code (2 atoms): 34 s on 8 vCPUs (Intel Xeon)."]}